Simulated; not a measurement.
{"what": "the Si 2p and O 1s XPS lines at a defect", "defect": "a dangling bond on Si, backed by three Si (a centre of the Pb family)", "place": "1.1 Å into the Si from interface 1, Si(111) under SiO₂", "stack": "SiO₂ on Si(111)", "series": ["XPS lines: the dangling bonds of one stack, in a stack of SiO₂ on Si(111)"], "model": "The clean cell has 273 atoms and is 11.5 × 13.3 Å in the plane. It repeats 18 Å of Si and 12 Å of amorphous SiO₂, with no vacuum. In the plane the Si has r²SCAN's lattice constant (a = 5.444 Å). The film is one small, fully bonded network of about 2.3 g/cm³, which stands in for the glass. The channel's atoms with one, two and three bonds to O number 10, 1 and 0 at interface 1, and 10, 0 and 0 at interface 2. The cell is one of 48 networks that were annealed by switching bonds under a model of springs, with six H atoms on chosen sorts of site. The learned potential PET-MAD relaxed the lowest, and r²SCAN chose among eight for a low energy, a clean gap, a small field in the channel and a usual density. The cell was aged until 47 anneals and pushes with PET-MAD proposed nothing that r²SCAN put 0.01 eV lower. r²SCAN then relaxed its atoms and its period. A real interface has many local structures, and this is only one.", "method": "XPS binding energies by ΔSCF in VASP 6.6.1, with plane waves to 420 eV and PAW potentials, in the screened hybrid HSE06, the meta-GGA r²SCAN and the GGA PBEsol, each self-consistent. A binding energy is the total energy with one core electron taken from one atom, less the ground state's, with the atoms held. The valence electrons relax about the hole. The hole is spherical and has no spin, and the other core electrons are frozen, so there are no multiplets, spin–orbit splittings, satellites or widths. The structures were relaxed beforehand in our DFT code's HSE06. The runs have the one k-point (¼, ¼, ¼). The electron leaves the cell, and the hole's periodic images are removed by this study's own solution of Komsa and Pasquarello's model, with the layers' calculated optical permittivities. That leaves a lone hole at its nearest interface, with the thick layer on each side going on for ever, and with any layer of under 8.5 Å between them as it is. No layer has free carriers. The defect has the lowest form that a search found near its site, from starts that were built by rule or proposed by learned potentials. It's named as it was built, and its bonds show what it became. Only a few of the added and near atoms have a hole. Most near ones were picked for a bond to an added atom or for the largest change of their potential in our DFT code, so they aren't typical. Each charge has the spin that a search for lower electronic states found in our DFT code, and keeps it with the hole. Of the charges that stayed at the defect, those given are up to three that HSE06 has lowest as the Fermi level crosses the gap of Si, with the one at its top, and the neutral one of a bare O vacancy. None under −4 was tried, and those over +4 only for some impurities and added protons. The defect's own images are removed by that model too, with static permittivities, and its cell is lined up with the clean stack at the far atoms. The PAW files are H, O and Si_GW. VASP's warning from BRMIX comes once, as a charged cell's run starts from neutral atoms' densities, and is harmless there. Where mixing didn't settle, a run went on by direct minimisation, and any error from FEXCP is that first try's.", "known_errors": "Against measurements, this study's HSE06 values (r²SCAN's at metals) were off on average by 0.32 eV (28.4%) in 55 shifts of atoms at interfaces or defects (with the right sign in 50 of the 51 of 0.3 eV or more), 0.33 eV (12.1%) in 16 shifts between layers (with the right sign in 16 of the 16 of 0.3 eV or more) and 0.42 eV (42% of a typical shift of 1 eV) in 38 lines counted from another element's or from a metal's Fermi level. Our marks are 25% with nine right signs in ten for each of the first two groups, and 0.5 eV for the third. By those, the first misses. Without GeO₂'s values, whose miss led us to change Ge's PAW file, the first group was 0.29 eV (26.6%) off, and the first misses. 49 more measured values have no calculated one. A measured peak's assignment to a bonding is itself often inferred, and some were measured on another shell, as Ga's and Ge's 3d. Of the shifts in the first two groups, Si's 36 were 0.20 eV (10.8%) off; O's 12 were 0.50 eV (32.1%) off. As a test of the frozen core, HSE06's shifts between gas molecules were set against all-electron ΔSCF in PySCF: Si 2p was, on average over 5 shifts, 0.26 eV (12%) too large; O 1s was, on average over 15 shifts, 0.02 eV (1%) off. In r²SCAN, a cell of twice the area moved six shifts in three clean stacks by up to 0.04 eV (4% of a shift of 1 eV), and a 4 × 4 mesh of k-points by up to 0.01. A shift between two layers includes this model's interface dipole. Its error can only be judged from the band offsets, which have the functional's own error too. In our DFT code's HSE06 its barrier for holes from Si into amorphous SiO₂, as a mean over its interfaces, is 0.90 eV (20%) under the median of 4 laboratories' measurements. Over this study's defects the size checks average 0.02, 0.03 and 0.07 eV at charges 0, ±1 and ±2 (about 9, 3 and 6% of the initial-state changes), though far-reaching forms have none. At ±3 and ±4, where few have one, the correction for the defect's images averages 0.4 eV (25%). No higher charge has one, so those are the least sure. ", "notes": ["An unpaired electron splits the lines of the atoms that it lies on, and the values are of the mean.", "No value is given where it wasn't run, as r²SCAN's hole had drawn electrons into an empty level. That is so in HSE06 for Si133 in charge +1 and Si133 in charge 0.", "No value is given where the hole pulls an empty level under the filled ones, and draws electrons into it, which sudden photoemission need not do. That is so in r²SCAN and PBEsol for Si133 in charge +1 and Si133 in charge 0, and in PBEsol for O240 in charge +1.", "A hole and its periodic images can pull an empty level under the filled ones, and the lowest state then has electrons in that level, which sudden photoemission need not put there. Where that happened or was likely, or the run didn't settle, the value is instead that of the state which direct minimisation reaches from the ground state's orbitals, with no empty bands, of which VASP warns. That is so in r²SCAN for O240 in charge +1."], "conventions": "A shift is positive where the binding energy is higher, and counts from a layer's mean line in the clean stack: Si 2p from that of the Si and O 1s from that of the amorphous SiO₂. A mean line is that of the layer's regular inner atoms, with their mean initial state and the mean screening of up to three of them. A shift's initial-state part is that of the core's Kohn–Sham level in the ground state, and its final-state part is the rest, which comes from how the hole is screened. Each binding energy is calculated as a difference from the same line in a gas, and put on an absolute scale by the measured Si 2p at 107.3 eV in SiH₄ (as given in Ozaki, arXiv:1607.05544, 2016) and O 1s at 539.9 eV in H₂O (as given in Huang, J. Chem. Theory Comput., 20, 7990, 2024). A shift uses no measured value. The valence edge of Si is its bulk's, at the layer's middle in the clean stack, in each functional's own bands, and a crystal's includes spin–orbit coupling. Its distance from this cell's last filled level is our DFT code's, with r²SCAN's for PBEsol. A measurement from the Fermi level is higher by that level's height over the edge. An IAO charge is an atom's charge in our DFT code's intrinsic atomic orbitals, in HSE06, without the hole. Atoms keep their numbers in the clean stack. A depth counts from the plane that divides two layers, which an interface's own atoms can lie on either side of. Both interfaces are Si(111) under SiO₂. Added atoms follow the last. A change is an atom's binding energy with the defect, less its own in the clean stack. Places in Å count from the defect's centre, with z across the layers. A size check is what a cell of twice the area, relaxed again, would add to a line's initial-state part, going by the potential at that atom in our DFT code's HSE06. The values don't include it.", "mean_lines_of_the_clean_stack": [{"line": "Si 2p", "layer": "Si", "inner_atoms": 96, "of_which_a_hole_counts_in_the_mean": 1, "shift_eV": "the zero", "Si 2p binding energy from the valence edge of Si, eV": {"HSE06": 99.15, "r²SCAN": 99.3, "PBEsol": 99.62}, "standard_deviation_of_their_initial_state_shifts_in_PBEsol_eV": 0.06, "slope_of_the_layer's_initial_state_shifts_along_z_in_PBEsol_eV_per_nm": 0.0, "part of the line that is screening by the other layers, in the continuum model, eV": 0.03}, {"line": "Si 2p", "layer": "amorphous SiO₂", "inner_atoms": 20, "of_which_a_hole_counts_in_the_mean": 3, "shift_eV": {"HSE06": 3.85, "r²SCAN": 3.96, "PBEsol": 3.58}, "Si 2p binding energy from the valence edge of Si, eV": {"HSE06": 103.0, "r²SCAN": 103.26, "PBEsol": 103.21}, "standard_deviation_of_their_initial_state_shifts_in_PBEsol_eV": 0.15, "slope_of_the_layer's_initial_state_shifts_along_z_in_PBEsol_eV_per_nm": 0.16, "part of the line that is screening by the other layers, in the continuum model, eV": -0.21}, {"line": "O 1s", "layer": "amorphous SiO₂", "inner_atoms": 45, "of_which_a_hole_counts_in_the_mean": 3, "shift_eV": "the zero", "O 1s binding energy from the valence edge of Si, eV": {"HSE06": 532.16, "r²SCAN": 532.48, "PBEsol": 532.66}, "standard_deviation_of_their_initial_state_shifts_in_PBEsol_eV": 0.13, "slope_of_the_layer's_initial_state_shifts_along_z_in_PBEsol_eV_per_nm": 0.16, "part of the line that is screening by the other layers, in the continuum model, eV": -0.2}], "the_same_atoms_in_the_clean_stack": [{"atom": "Si133", "place": "1.1 Å into the Si from interface 1", "bonds_angstrom": {"H145": 1.48, "Si132": 2.335, "Si122": 2.339, "Si121": 2.348}, "iao_charge": 0.1, "Si 2p shift, eV": {"HSE06": -0.09, "r²SCAN": -0.07, "PBEsol": -0.12}, "parts_of_PBEsol's_shift_eV": {"initial_state": -0.38, "final_state": 0.26}}, {"atom": "O240", "place": "0.5 Å into the amorphous SiO₂ from interface 1", "bonds_angstrom": {"Si181": 1.619, "Si136": 1.658}, "bond_angles_degrees": [136], "iao_charge": -0.9, "O 1s shift, eV": {"HSE06": -1.07, "r²SCAN": -1.07, "PBEsol": -1.07}, "parts_of_PBEsol's_shift_eV": {"initial_state": 0.09, "final_state": -1.16}}], "with_the_defect": [{"charge": "+1", "net_spin_moment_mu_B": 0, "Fermi levels at which our DFT code's HSE06 has it lowest of the charges that stayed at the defect, in eV over the valence edge of Si where that layer comes nearest, in a gap of 1.13 eV": [0.0, 0.15], "place": "1.5 Å into the Si from interface 1", "atoms_with_a_hole": [{"atom": "Si133", "which": "0.0 Å from the defect's centre", "place": "1.5 Å into the Si from interface 1", "bonds_angstrom": {"Si132": 2.307, "Si121": 2.311, "Si122": 2.311}, "bond_angles_degrees": [116, 117, 122], "iao_charge": 0.27, "size_check_eV": 0.01}, {"atom": "O240", "which": "3.8 Å from the defect's centre", "place": "0.5 Å into the amorphous SiO₂ from interface 1", "bonds_angstrom": {"Si181": 1.622, "Si136": 1.65}, "bond_angles_degrees": [137], "iao_charge": -0.9, "O 1s shift, eV": {"HSE06": -0.71, "r²SCAN": -0.77}, "change_eV": {"HSE06": 0.36, "r²SCAN": 0.3}, "size_check_eV": 0.0}], "near_atoms_angstrom": {"Si133": [0.0, 0.0, 0.0], "Si132": [-0.06, -2.3, -0.21], "Si122": [1.97, 1.19, -0.22], "Si121": [-1.94, 1.14, -0.54], "Si120": [-0.03, -2.2, -2.6], "Si110": [1.91, 1.14, -2.6], "Si109": [-1.91, 1.13, -2.84], "Si136": [-3.74, 0.01, 0.44], "O240": [-3.2, 0.19, 1.99], "O229": [-1.15, 0.83, 3.54], "Si134": [-1.98, 3.23, 0.53], "Si140": [3.84, 0.03, 0.58], "Si142": [1.8, -3.44, 0.68], "Si141": [-2.06, -3.33, 0.5], "Si106": [1.92, -1.1, -3.32], "Si137": [2.0, 3.43, 0.55], "Si181": [-2.54, 1.36, 2.9]}, "PBEsol's initial-state changes of the near atoms' lines, with no hole, eV": {"Si133 2p": 1.45, "Si132 2p": 0.63, "Si122 2p": 0.62, "Si121 2p": 0.55, "Si120 2p": 0.5, "Si110 2p": 0.49, "Si109 2p": 0.45, "Si136 2p": 0.37, "O240 1s": 0.32, "O229 1s": 0.33, "Si134 2p": 0.38, "Si140 2p": 0.36, "Si142 2p": 0.37, "Si141 2p": 0.37, "Si106 2p": 0.32, "Si137 2p": 0.37, "Si181 2p": 0.3}}, {"charge": "0", "net_spin_moment_mu_B": 1, "hirshfeld_spins_in_dft's_HSE06": {"Si133": 0.57}, "Fermi levels at which our DFT code's HSE06 has it lowest of the charges that stayed at the defect, in eV over the valence edge of Si where that layer comes nearest, in a gap of 1.13 eV": [0.16, 1.07], "place": "1.1 Å into the Si from interface 1", "atoms_with_a_hole": [{"atom": "Si133", "which": "0.0 Å from the defect's centre", "place": "1.1 Å into the Si from interface 1", "bonds_angstrom": {"Si132": 2.326, "Si121": 2.327, "Si122": 2.328}, "bond_angles_degrees": [110, 110, 115], "iao_charge": 0.0, "size_check_eV": 0.0}, {"atom": "O240", "which": "3.6 Å from the defect's centre", "place": "0.5 Å into the amorphous SiO₂ from interface 1", "bonds_angstrom": {"Si181": 1.619, "Si136": 1.657}, "bond_angles_degrees": [136], "iao_charge": -0.9, "O 1s shift, eV": {"HSE06": -1.09, "r²SCAN": -1.1, "PBEsol": -1.11}, "parts_of_PBEsol's_shift_eV": {"initial_state": 0.08, "final_state": -1.19}, "change_eV": {"HSE06": -0.02, "r²SCAN": -0.03, "PBEsol": -0.03}, "parts_of_PBEsol's_change_eV": {"initial_state": -0.02, "final_state": -0.01}, "size_check_eV": 0.0}], "near_atoms_angstrom": {"Si133": [0.0, 0.0, 0.0], "Si121": [-1.86, 1.09, -0.89], "Si132": [-0.04, -2.25, -0.58], "Si122": [1.94, 1.14, -0.59], "O229": [-1.16, 0.81, 3.2], "O240": [-3.22, 0.18, 1.64], "Si120": [0.0, -2.24, -2.94], "Si136": [-3.7, 0.02, 0.06], "Si110": [1.94, 1.13, -2.95], "Si134": [-1.96, 3.19, 0.15], "Si181": [-2.53, 1.34, 2.53], "Si140": [3.84, 0.04, 0.19], "Si109": [-1.89, 1.11, -3.17], "Si141": [-2.01, -3.33, 0.12], "Si142": [1.79, -3.45, 0.29], "O244": [-2.24, 2.72, 1.73], "Si137": [2.03, 3.38, 0.17]}, "PBEsol's initial-state changes of the near atoms' lines, with no hole, eV": {"Si133 2p": 0.26, "Si121 2p": 0.01, "Si132 2p": 0.08, "Si122 2p": 0.07, "O229 1s": 0.03, "O240 1s": -0.02, "Si120 2p": 0.04, "Si136 2p": -0.01, "Si110 2p": 0.03, "Si134 2p": -0.01, "Si181 2p": -0.01, "Si140 2p": 0.01, "Si109 2p": 0.0, "Si141 2p": 0.01, "Si142 2p": 0.01, "O244 1s": -0.02, "Si137 2p": -0.01}}, {"charge": "−1", "net_spin_moment_mu_B": 0, "Fermi levels at which our DFT code's HSE06 has it lowest of the charges that stayed at the defect, in eV over the valence edge of Si where that layer comes nearest, in a gap of 1.13 eV": [1.07, 1.13], "place": "0.7 Å into the Si from interface 1", "atoms_with_a_hole": [{"atom": "Si133", "which": "0.0 Å from the defect's centre", "place": "0.7 Å into the Si from interface 1", "bonds_angstrom": {"Si132": 2.353, "Si122": 2.355, "Si121": 2.36}, "bond_angles_degrees": [99, 99, 105], "iao_charge": -0.26, "Si 2p shift, eV": {"HSE06": -1.58, "r²SCAN": -1.54, "PBEsol": -1.37}, "parts_of_PBEsol's_shift_eV": {"initial_state": -1.36, "final_state": -0.01}, "change_eV": {"HSE06": -1.48, "r²SCAN": -1.47, "PBEsol": -1.25}, "parts_of_PBEsol's_change_eV": {"initial_state": -0.98, "final_state": -0.27}, "size_check_eV": 0.01}, {"atom": "O240", "which": "3.5 Å from the defect's centre", "place": "0.5 Å into the amorphous SiO₂ from interface 1", "bonds_angstrom": {"Si181": 1.618, "Si136": 1.661}, "bond_angles_degrees": [135], "iao_charge": -0.9, "O 1s shift, eV": {"HSE06": -1.56, "r²SCAN": -1.55, "PBEsol": -1.49}, "parts_of_PBEsol's_shift_eV": {"initial_state": -0.3, "final_state": -1.19}, "change_eV": {"HSE06": -0.49, "r²SCAN": -0.47, "PBEsol": -0.42}, "parts_of_PBEsol's_change_eV": {"initial_state": -0.39, "final_state": -0.03}, "size_check_eV": 0.0}], "near_atoms_angstrom": {"Si133": [0.0, 0.0, 0.0], "Si132": [-0.04, -2.13, -0.99], "Si122": [1.83, 1.08, -1.0], "Si121": [-1.73, 1.0, -1.25], "O229": [-1.24, 0.81, 2.86], "O240": [-3.28, 0.19, 1.23], "Si181": [-2.57, 1.34, 2.11], "Si136": [-3.68, 0.03, -0.37], "Si134": [-1.95, 3.13, -0.28], "O244": [-2.25, 2.72, 1.31], "Si140": [3.81, 0.05, -0.26], "Si142": [1.74, -3.42, -0.15], "Si141": [-1.98, -3.31, -0.33], "Si137": [2.02, 3.33, -0.27], "O192": [3.68, 0.27, 1.37], "Si120": [-0.01, -2.25, -3.34], "Si110": [1.94, 1.13, -3.35]}, "PBEsol's initial-state changes of the near atoms' lines, with no hole, eV": {"Si133 2p": -0.98, "Si132 2p": -0.47, "Si122 2p": -0.48, "Si121 2p": -0.49, "O229 1s": -0.38, "O240 1s": -0.39, "Si181 2p": -0.35, "Si136 2p": -0.39, "Si134 2p": -0.4, "O244 1s": -0.39, "Si140 2p": -0.36, "Si142 2p": -0.37, "Si141 2p": -0.36, "Si137 2p": -0.37, "O192 1s": -0.33, "Si120 2p": -0.39, "Si110 2p": -0.4}}], "agreement_of_the_functionals_on_the_changes": {"margin": 0.1, "all methods": {"on_each_atom's_sign": {"agree": 3, "disagree": 0, "too_close_to_tell": 1}, "on_each_pair's_order": {"agree": 6, "disagree": 0}}, "r²SCAN against HSE06": {"on_each_atom's_sign": {"agree": 3, "disagree": 0, "too_close_to_tell": 1}, "on_each_pair's_order": {"agree": 6, "disagree": 0}, "mean_difference": -0.01, "mean_absolute_difference_as_percent_of_the_mean_size": 4.3, "mean_absolute_difference_in_changes_between_atoms_as_percent_of_their_mean_size": 4.3}, "PBEsol against HSE06": {"on_each_atom's_sign": {"agree": 2, "disagree": 0, "too_close_to_tell": 1}, "on_each_pair's_order": {"agree": 3, "disagree": 0}, "mean_difference": 0.0967, "mean_absolute_difference_as_percent_of_the_mean_size": 15.6, "mean_absolute_difference_in_changes_between_atoms_as_percent_of_their_mean_size": 16.4}}, "median minutes for one hole on 32 CPUs, with each functional starting from the last one's orbitals": {"PBEsol": 5.6, "r²SCAN": 5.6, "HSE06": 20.8}, "run_times": ["single points of the ground state in VASP, in PBEsol, then r²SCAN, then HSE06, 4 runs (272 to 273 atoms): 2,926 to 5,473 s each on 32 vCPUs (AMD EPYC).", "single points with a core hole in VASP, in PBEsol, then r²SCAN, then HSE06, 13 runs (272 to 273 atoms): 1,605 to 4,828 s each on 32 vCPUs (AMD EPYC, Intel Xeon).", "single points with a core hole in VASP, in PBEsol, then r²SCAN, 2 runs (272 atoms): 1,040 to 1,658 s each on 32 vCPUs (AMD EPYC).", "single points with a core hole and no empty bands in VASP, from PBEsol's ground state, in PBEsol, then r²SCAN (272 atoms): 785 s on 32 vCPUs (AMD EPYC)."]}